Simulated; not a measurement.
{"formula": "Sr2Pd4InSb3", "space_group": "P-4m2", "property": "relaxed structure and formation energy", "method": {"name": "r²SCAN", "program": "dft", "known_error": "On compounds other than oxides and halides in our tests, it missed measured formation enthalpies by 0.06 eV per atom and volumes by 1.6% on average. Its competing phases and elements may have used any of our builds. Put on one zero, their energies agreed within 0.13 meV per atom in nine of ten, but about one magnetic run in fifty ended in another state."}, "notes": ["A learned potential took the relaxation's first steps, and DFT finished it. No distortion of lower symmetry was looked for, except any that an order of spins or orbitals brings, so the crystal may be unstable against one.", "The values with spin–orbit coupling rest on a further run, with no atom moved. All the others leave it out.", "The hull is built from a list of measured and predicted phases of these elements, in the same method. Most of those were relaxed by a learned potential and then loosely by DFT, which in a few left the potential's cell as it was.", "In our tests the cohesive energies of 22 transition metals missed by 0.4 eV per atom on average, and a compound carries its elements' errors in proportion.", "The states at the Fermi level are averaged over about 0.1 eV.", "A label such as Pd1 counts that element's sites, in the structure's order.", "Our list of phases has no other structure of this formula, so none was compared."], "values": {"formation_energy_eV_per_atom": -0.828, "energy_above_hull_meV_per_atom": 5, "cohesive_energy_eV_per_atom": 3.83, "band_gap_eV": 0.0, "states_at_fermi_level_per_eV_per_atom": 0.52, "unenhanced_sommerfeld_coefficient_mJ_per_K2_per_mol_of_atoms": 1.22, "density_g_per_cm3": 7.74, "volume_Å3_per_atom": 23.19, "magnetic_order": "none", "formation_energy_with_spin_orbit_eV_per_atom": -0.823, "band_gap_with_spin_orbit_eV": 0.0, "states_at_fermi_level_with_spin_orbit_per_eV_per_atom": 0.52, "dimensions_of_bonding": 3, "is_polar": false, "nearest_neighbours_Å": {"Pd–Sb": 2.64, "Pd–In": 2.72, "Sr–Sb": 3.49}, "neighbours": {"Sr": "6 Sb (4 at 3.49 and 2 at 3.65 Å), 8 Pd (4 at 3.50 and 4 at 3.54 Å) and 2 In at 3.65 Å [1 more Sb at 4.02 Å]", "Pd1 and Pd2": "4 Sb at 2.69 Å, 4 Pd at 3.26 Å and 4 Sr at 3.50 Å", "Pd3": "3 Sb (1 at 2.64 and 2 at 2.72 Å), 2 In at 2.72 Å and 4 Sr at 3.54 Å", "In": "4 Pd at 2.72 Å, 4 Sb at 3.26 Å and 4 Sr at 3.65 Å [distorted cuboctahedron]", "Sb1": "4 Pd at 2.72 Å, 4 In at 3.26 Å and 4 Sr at 3.65 Å [distorted cuboctahedron]", "Sb2": "5 Pd (1 at 2.64 and 4 at 2.69 Å) and 4 Sr at 3.49 Å [1 more Sr at 4.02 Å]"}, "lowest_mixture_of_other_formulas": [{"formula": "Sr3Pd4Sb4", "space_group": "Immm", "share_of_atoms": 0.55, "formation_energy_eV_per_atom": -0.929, "structure_is_from": "Alexandria"}, {"formula": "SrPd2Sb2", "space_group": "P4/nmm", "share_of_atoms": 0.25, "formation_energy_eV_per_atom": -0.828, "structure_is_from": "the Materials Project"}, {"formula": "Pd13In9", "space_group": "P-3m1", "share_of_atoms": 0.105, "formation_energy_eV_per_atom": -0.588, "structure_is_by_analogy": true}, {"formula": "Pd2In3", "space_group": "P-3m1", "share_of_atoms": 0.095, "formation_energy_eV_per_atom": -0.556, "structure_is_from": "the Materials Project"}], "energy_above_that_mixture_meV_per_atom": 5}, "structure": {"cell": {"a": 4.606, "c": 10.932}, "sites": [["Sr", "2g", 0, 0.5, 0.2407], ["Pd", "1a", 0, 0, 0], ["Pd", "1b", 0.5, 0.5, 0], ["Pd", "2g", 0, 0.5, 0.6317], ["In", "1c", 0.5, 0.5, 0.5], ["Sb", "1d", 0, 0, 0.5], ["Sb", "2g", 0, 0.5, 0.873]], "relaxed_in": "r²SCAN", "before_relaxation": {"source": "a calculated one from the Alexandria database", "space_group": "P-4m2", "cell": {"a": 4.645, "c": 10.99}, "sites": [["Sr", "2g", 0, 0.5, 0.2397], ["Pd", "1a", 0, 0, 0], ["Pd", "1b", 0.5, 0.5, 0], ["Pd", "2g", 0, 0.5, 0.6331], ["In", "1c", 0.5, 0.5, 0.5], ["Sb", "1d", 0, 0, 0.5], ["Sb", "2g", 0, 0.5, 0.8734]]}}, "notes_on_the_results": {"notes": ["The formation energy is relative to fcc Sr (ferromagnetic in r²SCAN, unlike the real metal; the moments lower that metal by about 8 meV per Sr atom), fcc Pd (ferromagnetic in r²SCAN, unlike the real metal; the moments lower that metal by about 10 meV per Pd atom), tetragonal In and rhombohedral Sb.", "No lower state came from starting with parallel or opposed spins."]}, "run_times": {"relaxation_and_ground_state": ["The learned potential PET-MAD, first guess at the structure, which DFT may not use (10 atoms): 10 s on 4 vCPUs (AMD EPYC).", "r²SCAN single point, 8 runs: from 9 s (10 atoms, 128 k-points, light settings) to 47 s (20 atoms, 64 k-points, spin-polarised, light settings) on 4 vCPUs (AMD EPYC), summing to 2.5 min.", "r²SCAN single point, 2 runs (20 atoms, 64 k-points, spin-polarised, light settings): 20 to 23 s each on 16 vCPUs (AMD EPYC).", "r²SCAN relaxation (10 atoms, 192 k-points, 4 steps): 11 s on 16 vCPUs (AMD EPYC).", "r²SCAN single point with band energies (10 atoms, 196 k-points, bands at 111 k-points): 16 s on 16 vCPUs (AMD EPYC).", "r²SCAN single point with density of states (10 atoms, 147 k-points, 1,176-point k-mesh for the density of states): 19 s on 16 vCPUs (AMD EPYC).", "r²SCAN+SOC single point with density of states (10 atoms, 147 k-points, 1,176-point k-mesh for the density of states): 62 s on 16 vCPUs (AMD EPYC).", "Together these used 51 vCPU-minutes."]}}